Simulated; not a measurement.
{"formula": "BaTa2V2O11", "space_group": "R-3m", "property": "relaxed structure and formation energy", "method": {"name": "r²SCAN", "program": "dft", "known_error": "On oxides and halides in our tests, it missed measured formation enthalpies by 0.07 eV per atom and volumes by 1% on average. Its competing phases and elements may have used one too. Put on one zero, their energies agreed within 0.13 meV per atom in nine of ten, but about one magnetic run in fifty ended in another state."}, "notes": ["A learned potential took the relaxation's first steps, and DFT finished it. No distortion of lower symmetry was looked for, except any that an order of spins or orbitals brings, so the crystal may be unstable against one.", "The values with spin–orbit coupling rest on a further run, with no atom moved. All the others leave it out.", "The hull is built from a list of measured and predicted phases of these elements, in the same method. Most of those were relaxed by a learned potential and then loosely by DFT, which in a few left the potential's cell as it was.", "In our tests the cohesive energies of 22 transition metals missed by 0.4 eV per atom on average, and a compound carries its elements' errors in proportion.", "A label such as O1 counts that element's sites, in the structure's order.", "The formation energy is relative to bcc Ba, bcc Ta, bcc V and O₂ molecules.", "Our list of phases has no other structure of this formula, so none was compared.", "In our tests on thirteen oxides of pentavalent V, the gap in r²SCAN was from 13% narrower than the measured one to 30% wider, and more often wider.", "With spin–orbit coupling a gap in r²SCAN is usually too narrow, so it needn't be nearer the real one than the gap without."], "structure": {"cell": {"a": 5.552, "c": 28.278}, "sites": [["Ba", "3a", 0, 0, 0], ["Ta", "6c", 0, 0, 0.1307], ["V", "6c", 0, 0, 0.3984], ["O", "6c", 0, 0, 0.3404], ["O", "9d", 0.5, 0, 0.5], ["O", "18h", 0.1614, 0.8386, 0.0832]], "relaxed_in": "r²SCAN", "before_relaxation": {"source": "a calculated one, made by putting other elements into a structure from the Materials Project or the Crystallography Open Database and relaxing it with the learned potential PET-OMat", "space_group": "R-3m", "cell": {"a": 5.62, "c": 28.736}, "sites": [["Ba", "3a", 0, 0, 0], ["Ta", "6c", 0, 0, 0.1311], ["V", "6c", 0, 0, 0.3993], ["O", "6c", 0, 0, 0.3409], ["O", "9d", 0.5, 0, 0.5], ["O", "18h", 0.1603, 0.8397, 0.084]]}}, "values": {"formation_energy_eV_per_atom": -2.988, "energy_above_hull_meV_per_atom": 0, "cohesive_energy_eV_per_atom": 6.65, "band_gap_eV": 3.07, "gap_is_direct": true, "least_direct_gap_eV": 3.07, "density_g_per_cm3": 5.13, "volume_Å3_per_atom": 15.73, "magnetic_order": "none", "formation_energy_with_spin_orbit_eV_per_atom": -2.986, "band_gap_with_spin_orbit_eV": 2.97, "least_direct_gap_with_spin_orbit_eV": 2.97, "dimensions_of_bonding": 3, "is_polar": false, "nearest_neighbours_Å": {"V–O": 1.64, "Ta–O": 1.9, "Ba–O": 2.82}, "neighbours": {"Ba": "12 O (6 at 2.82 and 6 at 3.21 Å)", "Ta": "6 O (3 at 1.90 and 3 at 2.05 Å) [TaO₆ octahedron, angles 82 to 94°]", "V": "4 O (1 at 1.64 and 3 at 1.73 Å) [VO₄ tetrahedron]", "O1": "1 V at 1.64 Å and 3 Ba at 3.21 Å", "O2": "2 Ta at 1.90 Å (180° apart)", "O3": "1 V at 1.73 Å, 1 Ta at 2.05 Å (V–O–Ta 156°) and 1 Ba at 2.82 Å"}, "shortest_distances_of_other_pairs_Å": {"Ba–Ta": 3.7, "Ba–V": 3.7, "Ta–V": 3.7, "Ta–Ta": 3.8}, "lowest_mixture_of_other_formulas": [{"formula": "TaVO5", "space_group": "Pnma", "share_of_atoms": 0.583, "formation_energy_eV_per_atom": -2.834, "structure_is_from": "the Materials Project"}, {"formula": "Ba2V2O7", "space_group": "P-1", "share_of_atoms": 0.229, "formation_energy_eV_per_atom": -3.049, "structure_is_from": "the Materials Project"}, {"formula": "BaTa2O6", "space_group": "Pbam", "share_of_atoms": 0.188, "formation_energy_eV_per_atom": -3.283, "structure_is_by_analogy": true}], "energy_above_that_mixture_meV_per_atom": -20}, "measured": ["Measured: band gap 2.36 eV (powder, UV-vis diffuse reflectance)."], "notes_on_the_results": {"notes": ["Through its 12 O, Ba shares faces with 2 Ta, and edges with 6 Ba and 6 V. Through its 6 O, Ta shares a face with 1 Ba, and corners with 3 Ta (Ta–O–Ta 180°) and 3 V. Through its 4 O, V shares edges with 3 Ba, and corners with 3 Ta.", "The relaxed crystal is itself among the listed phases, one from OQMD.", "No moments survive from a start with parallel spins.", "The band gap is direct, at Γ. The valence bands are as high at the zone-boundary point k = (0, 0, 1.5), to within 0.01 eV. Here k is in the reciprocal axes of the conventional cell."]}, "run_times": {"relaxation_and_ground_state": ["r²SCAN single point, 3 runs (16 atoms): from 8 s (36 k-points) to 15 s (196 k-points) on 4 vCPUs (AMD EPYC), summing to 37 s.", "r²SCAN relaxation (16 atoms, 32 k-points, 6 steps): 14 s on 4 vCPUs (AMD EPYC).", "r²SCAN single point with band energies, 2 runs (16 atoms, 32 k-points): 8 s (bands at 6 k-points) and 14 s (bands at 35 k-points) on 4 vCPUs (AMD EPYC).", "r²SCAN+SOC single point with band energies, 2 runs (16 atoms, 36 k-points): 11 s (bands at 9 k-points) and 14 s (with a search for the band edges over many further k-points) on 16 vCPUs (AMD EPYC).", "Together these used 12 vCPU-minutes."]}}